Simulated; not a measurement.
{"formula": "Y6SiTe5", "space_group": "C2/m", "property": "Bader charges", "method": {"name": "r²SCAN+rVV10, with Bader's analysis of the density", "program": "our DFT code", "known_error": "In our tests on over 100 crystals, our DFT code's and VASP's mean charges of an element differed by 0.01 e in the median, and by about 0.3 e at most, in perchlorates, where our DFT code's match a calculation with all the electrons."}, "notes": ["A Bader charge is not an oxidation state: in a salt it's usually smaller, and in an alloy it also counts how the atoms share the space.", "Our own script averages the atoms' charges, and gives any maximum of the density on a bond between two like atoms of a non-metal or metalloid to those atoms.", "Electrons between the atoms, as in an electride, count as an atom's unless the density has a maximum there.", "The values leave out spin–orbit coupling."], "values": {"mean_charges_e": {"Y": 1.65, "Si": -2.44, "Te": -1.5}, "mean_basin_volumes_Å3": {"Y": 17.1, "Si": 35.5, "Te": 40.7}}, "structure": {"cell": {"a": 7.488, "b": 12.948, "c": 7.473, "beta": 109.44}, "sites": [["Y", "4i", 0.2235, 0, 0.7641], ["Y", "8j", 0.2281, 0.1523, 0.2299], ["Si", "2a", 0, 0, 0], ["Te", "2d", 0, 0.5, 0.5], ["Te", "4g", 0, 0.3352, 0], ["Te", "4h", 0, 0.1756, 0.5]], "relaxed_in": "r²SCAN+rVV10", "starting_structure": "a calculated one from the Alexandria database"}, "ground_state": {"method": "r²SCAN+rVV10", "program": "our DFT code", "energy_above_hull_meV_per_atom": 0, "magnetic_order": "none"}, "run_times": {"this_property": ["Our DFT code, r²SCAN+rVV10 single point with Bader charges (12 atoms, 288 k-points): 21 s on 16 vCPUs (AMD EPYC)."]}}